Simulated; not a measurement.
{"formula": "Ag3SbS4", "space_group": "I-42m", "property": "electric field gradients and quadrupole couplings", "method": {"name": "r²SCAN", "program": "dft", "known_error": "In our tests on 74 crystals, 83 quadrupole couplings of various elements lay typically 10% from the measured ones, and within 25% four times in five, though small ones can be far off."}, "notes": ["The gradients are for atoms at rest. Vzz is the tensor's principal value of largest size. A coupling is the size of eQVzz/h, for the isotope's tabulated quadrupole moment Q (Stone, IAEA, INDC(NDS)-0833, 2021). A site's number counts its element's sites in the structure's order.", "Spin–orbit coupling is left out, which can move the gradients at and beside Sb. In our tests it moved some heavy elements' by next to nothing, and Bi's in Bi₂Se₃ by over half.", "The remaining notes are on the crystal's structure and ground state.", "r²SCAN puts Cu's and Ag's filled d levels too high, so such a compound's gap is typically 0.6 to 1.1 eV too narrow, and can close."], "values": {"sites": {"Ag1": {"Vzz_1e21_V_per_m2": 7.43, "asymmetry": 0.0}, "Ag2": {"Vzz_1e21_V_per_m2": -2.73, "asymmetry": 0.0}, "Sb": {"Vzz_1e21_V_per_m2": 0.32, "asymmetry": 0.0, "Vzz_axis": "along c", "isotope": "121Sb", "quadrupole_coupling_size_MHz": 4.27, "highest_NQR_line_MHz": 1.28}, "S": {"Vzz_1e21_V_per_m2": 17.5, "asymmetry": 0.04, "isotope": "33S", "quadrupole_coupling_size_MHz": 29.3, "highest_NQR_line_MHz": 14.7}}}, "structure": {"cell": {"a": 5.814, "c": 11.476}, "sites": [["Ag", "2a", 0, 0, 0], ["Ag", "4d", 0, 0.5, 0.25], ["Sb", "2b", 0, 0, 0.5], ["S", "8i", 0.2356, 0.2356, 0.3796]], "relaxed_in": "r²SCAN", "starting_structure": "a calculated one from the Open Quantum Materials Database"}, "ground_state": {"method": "r²SCAN", "program": "dft", "energy_above_hull_meV_per_atom": 14, "magnetic_order": "none"}, "notes_on_the_results": {"notes": ["By Löwdin's projections, Sb's p orbital along the axis of Vzz holds 0.81 electrons, and the two across it 0.82 each on average. These counts move charge from anions to cations, so they compare only between sites with like neighbours, and to about 0.03 electron. So small an imbalance says little about the gradient."]}, "run_times": {"this_property": ["r²SCAN single point with electric field gradients (8 atoms, 200 k-points): 7 s on 4 vCPUs (AMD EPYC).", "r²SCAN single point (8 atoms, 200 k-points): 10 s on 4 vCPUs (AMD EPYC).", "Together these used 68 vCPU-seconds."]}}